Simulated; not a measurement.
{"formula": "Sr2ZnBiN", "space_group": "P2_1/m", "property": "lattice thermal conductivity", "of": {"temperature_K": 300}, "method": {"name": "the phonons' Boltzmann equation with three-phonon, four-phonon and isotope scattering, and wave-like tunnelling between branches, on forces from r²SCAN+rVV10", "program": "The DFT code, phono3py 4.13 and FourPhonon 1.3, with our own scripts for the force constants", "known_error": "In our test of r²SCAN near 300 K on 44 crystals that are bonded in three dimensions, it lay typically 13% above single crystals' measured values and 50% above polycrystals', and one in ten was off by a factor of 2."}, "notes": ["The crystal is taken as perfectly ordered, and any mixing of its elements on one kind of site, as in a solid solution, would usually lower the conductivity, and greatly if their masses differ widely.", "The conductivity is a mean over directions, for the perfect lattice as it is at 0 K, whether or not that survives to this temperature.", "The force constants were fitted to the forces in 142 randomly displaced supercells, with Born charges found by perturbation theory with r²SCAN.", "The strongest bonds set the cubic forces' share, which says little of a loosely held atom.", "The carriers' medians are weighted by the heat that each mode carries, and that of the free path needn't be the product of the other two. These medians follow whichever modes still carry the heat, so more scattering can raise them.", "Branches are counted from the lowest at each wavevector.", "The phonons' mesh has 945 wavevectors, and a listed mode's share of the heat is that of all its equivalent wavevectors together. The modes nearest Γ also stand for the longer waves that the mesh misses, so their shares, and those of the lowest frequencies, depend on the mesh.", "Tunnelling between branches is in the conductivity, and is left out of the shares of the heat and of the medians.", "An element's sites are numbered in the order in which the structure lists them.", "Wavevectors q are in the reciprocal axes of the conventional cell.", "The vibrations are calculated without spin–orbit coupling, which can shift them with such heavy atoms.", "The remaining notes are on the crystal's structure and ground state.", "Without spin–orbit coupling, the gap in r²SCAN+rVV10 of a compound of Pb, Bi or Po can be far wider than the real one, as it is in PbTe and Bi₂Te₃.", "With spin–orbit coupling a gap in r²SCAN+rVV10 is usually too narrow, so it needn't be nearer the real one than the gap without."], "values": {"conductivity_W_per_m_K": 2.2, "conductivity_by_axis_W_per_m_K": {"a": 2.1, "b": 2.8, "c": 1.6}, "principal_conductivities_W_per_m_K": [1.6, 2.2, 2.8], "isotopically_pure_conductivity_W_per_m_K": 2.2, "conductivity_in_100_nm_grains_W_per_m_K": 1.5, "conductivity_by_axis_within_one_100_nm_grain_W_per_m_K": {"a": 1.4, "b": 2.0, "c": 0.96}, "frequency_below_which_heat_is_carried_in_100_nm_grains_cm-1": {"50%": 46, "90%": 109}, "percent_of_heat_by_the_lowest_three_branches_in_100_nm_grains": 61, "lattice_thermal_diffusivity_mm2_per_s": 1.4, "isochoric_heat_capacity_MJ_per_m3_K": 1.51, "heat_carriers": {"median_free_path_nm": 35, "median_speed_km_per_s": 2.0, "median_lifetime_ps": 16, "percent_of_heat_capacity_that_carries_half_the_heat": 0.83}, "frequency_below_which_heat_is_carried_cm-1": {"50%": 35, "90%": 90}, "percent_of_heat_by_frequency_cm-1": {"0 to 20": 21, "20 to 40": 35, "40 to 60": 20, "60 to 80": 11, "80 to 100": 4, "100 to 120": 2, "120 to 140": 1, "140 to 160": 1, "over 160": 5}, "percent_of_heat_by_branch": {"1": 24, "2": 23, "3": 26, "4": 4, "5": 4, "6": 4, "7 to 30": 14}, "modes_that_carry_the_most_heat": [{"branch": 2, "at": "q = (0, 1/15, 1/7)", "equivalent_wavevectors": 4, "frequency_cm-1": 17, "speed_km_per_s": 2.1, "lifetime_ps": 130, "percent_of_heat": 2.9}, {"branch": 3, "at": "q = (1/9, 0, −1/7)", "equivalent_wavevectors": 2, "frequency_cm-1": 23, "speed_km_per_s": 3.4, "lifetime_ps": 75, "percent_of_heat": 2.7}, {"branch": 1, "at": "q = (1/9, 0, 0)", "equivalent_wavevectors": 2, "frequency_cm-1": 11, "speed_km_per_s": 2.0, "lifetime_ps": 220, "percent_of_heat": 2.6}, {"branch": 1, "at": "q = (0, 0, 1/7)", "equivalent_wavevectors": 2, "frequency_cm-1": 11, "speed_km_per_s": 1.9, "lifetime_ps": 220, "percent_of_heat": 2.5}, {"branch": 3, "at": "q = (1/9, 1/15, 0)", "equivalent_wavevectors": 4, "frequency_cm-1": 31, "speed_km_per_s": 3.9, "lifetime_ps": 32, "percent_of_heat": 2.4}, {"branch": 3, "at": "q = (0, 1/15, 0)", "equivalent_wavevectors": 2, "frequency_cm-1": 22, "speed_km_per_s": 4.1, "lifetime_ps": 46, "percent_of_heat": 2.3}, {"branch": 3, "at": "q = (0, 0, 1/7)", "equivalent_wavevectors": 2, "frequency_cm-1": 20, "speed_km_per_s": 3.4, "lifetime_ps": 63, "percent_of_heat": 2.2}, {"branch": 3, "at": "q = (1/9, 0, 0)", "equivalent_wavevectors": 2, "frequency_cm-1": 21, "speed_km_per_s": 3.9, "lifetime_ps": 47, "percent_of_heat": 2.0}], "heat_capacity_weighted_anharmonic_linewidth_percent_of_frequency": 2.6, "cubic_forces_at_classical_thermal_displacements_percent_of_harmonic": 20, "four_phonon_percent_of_heat_carrying_phonons_scattering": 7, "tunnelling_percent_of_conductivity": 4}, "structure": {"cell": {"a": 7.15, "b": 4.231, "c": 8.881, "beta": 108.7}, "sites": [["Sr", "2e", 0.1925, 0.25, 0.3654], ["Sr", "2e", 0.1936, 0.25, 0.969], ["Zn", "2e", 0.555, 0.25, 0.7622], ["Bi", "2e", 0.686, 0.25, 0.303], ["N", "2e", 0.834, 0.25, 0.8332]], "relaxed_in": "r²SCAN+rVV10", "starting_structure": "a guess, made by putting other elements into another crystal's structure, and relaxing or resizing it with learned potentials"}, "ground_state": {"method": "r²SCAN+rVV10", "program": "dft", "energy_above_hull_meV_per_atom": 0, "magnetic_order": "none"}, "notes_on_the_results": {"notes": ["The direction of the lowest principal value lies 3° from c.", "The conductivity would be 19% higher without four-phonon scattering, and unchanged in the relaxation-time approximation.", "Our own correction for the longest sound waves, which phono3py's mesh samples poorly, gives 13% of the conductivity.", "The grains' walls are taken to scatter every phonon. The conductivity in grains includes 0.10 W/(m K) of tunnelling, which was calculated again with the walls' scattering added to the modes' widths. The values by axis within one grain include tunnelling.", "Tunnelling isn't calculated again for the mean values without four-phonon scattering and with one isotope of each element, but is held at 0.09 W/(m K).", "By the fitted force constants, the lowest optical mode at Γ is 50 cm⁻¹, moving the atoms mostly along a, with 40% of its kinetic energy on Bi, 32% on Sr (28% on Sr1) and 26% on Zn; and the lowest mode of the waves that double the cell, at q = (0, 0, 1/2), is 30 cm⁻¹, moving the atoms mostly along a, with 47% of its kinetic energy on Bi, 34% on Sr (20% on Sr2 and 14% on Sr1) and 16% on Zn. Under 40 cm⁻¹ the fit can be off by tens of cm⁻¹, and can hide a weak instability. A mode can be low because its atoms are heavy, so these shares needn't show which atom is held most loosely.", "A separate calculation of its harmonic spectrum, by frozen waves, found no imaginary mode at its own wavevectors."]}, "run_times": {"this_property": ["Drawing of randomly displaced supercells: 1 s on 4 vCPUs (AMD EPYC).", "r²SCAN+rVV10 single point, 146 runs: from 13 s (30 atoms, 3×3×3 k-mesh) to 59 s (30 atoms, 80 k-points) on 16 vCPUs (AMD EPYC), summing to 64 min.", "r²SCAN DFPT permittivity and Born charges with their ground state (10 atoms, 144 k-points, 686-point k-mesh for the density and further k-points of its own for the field's response): 3.5 min on 16 vCPUs (AMD EPYC).", "phono3py and FourPhonon, phonon Boltzmann transport with three-phonon scattering and randomly sampled four-phonon processes, after a fit of force constants to given forces (10 atoms, 945 three-phonon q-points): 4.6 min on 16 vCPUs (AMD EPYC).", "Together these used 19 vCPU-hours."]}}